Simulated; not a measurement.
{"formula": "MnNiZn2", "space_group": "I4/mmm", "property": "Bader charges", "method": {"name": "r²SCAN, with Bader's analysis of the density", "program": "our DFT code", "known_error": "In our tests on over 100 crystals, our DFT code's and VASP's mean charges of an element differed by 0.01 e in the median, and by about 0.3 e at most, in perchlorates, where our DFT code's match a calculation with all the electrons."}, "notes": ["A Bader charge is not an oxidation state: in a salt it's usually smaller, and in an alloy it also counts how the atoms share the space.", "Our own script averages the atoms' charges, and gives any maximum of the density on a bond between two like atoms of a non-metal or metalloid to those atoms.", "Electrons between the atoms, as in an electride, count as an atom's unless the density has a maximum there.", "The remaining notes are on the crystal's structure and ground state.", "r²SCAN can give a metal moments that are too large, or that the real one lacks, and can choose the wrong order."], "values": {"mean_charges_e": {"Mn": 0.55, "Ni": -0.43, "Zn": -0.06}, "mean_basin_volumes_Å3": {"Mn": 11.7, "Ni": 13.5, "Zn": 12.9}}, "structure": {"cell": {"a": 3.755, "c": 7.237}, "sites": [["Mn", "2a", 0, 0, 0], ["Ni", "2b", 0, 0, 0.5], ["Zn", "4d", 0, 0.5, 0.25]], "relaxed_in": "r²SCAN", "starting_structure": "a calculated one from the Alexandria database"}, "ground_state": {"method": "r²SCAN", "program": "our DFT code", "energy_above_hull_meV_per_atom": 11, "magnetic_order": "ferromagnetic"}, "run_times": {"this_property": ["Our DFT code, r²SCAN single point with Bader charges (4 atoms, 4,800 k-points, spin-polarised): 67 s on 4 vCPUs (AMD EPYC)."]}}